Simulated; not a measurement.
{"reaction": "CrCp(CO)2(NO) → CrCp(CO)(NO) + CO", "what": "Loss of CO from dicarbonyl(cyclopentadienyl)(nitrosyl)chromium as a neutral molecule, in the gas", "ligands": {"Cp": "cyclopentadienyl", "CO": "carbonyl", "NO": "nitrosyl"}, "about": "Each species is calculated as one uncharged molecule in vacuum, in its lowest form found, whatever its form in a real solid, liquid or vapour. Molecules are chosen to fill series, and some have never been made.", "series": ["Loss of CO from MCp(CO)2(NO) as a neutral molecule, in the gas"], "method": {"program": "The DFT code, in Gaussian basis sets, with all electrons and scalar relativity (X2C).", "structures": "Shapes, conformers and spins were searched with the learned potential OrbMol-v2. The lowest few of each spin were then relaxed in PBE0-D3(BJ), which also gave the harmonic vibrations. That used x2c-TZVPPall on C and H, and the energies' basis on other atoms.", "energies": "Single points on those structures, each with a search for lower electronic states, in x2c-TZVPPall (quadruple zeta from K on) with added diffuse functions, and with no counterpoise correction. Open shells are unrestricted, and so is a singlet where that lowers it. Each species has the spin that is lowest in ωB97M-V, which is the main method. ωB97M(2) is a double hybrid. Its second-order term can fail badly for a partly filled d shell, above all in the first row.", "CCSD(T)": "On restricted Hartree–Fock orbitals, in x2c-TZVPPall, plus MP2's change on going to x2c-QZVPPall with added diffuse functions. Hf to Hg instead have cc-pwCVTZ-PP and cc-pwCVQZ-PP, with core potentials. The valence is correlated, with any shells just under it, and the rest is frozen. It isn't extrapolated to a complete basis.", "thermal_terms": "An ideal gas at 1 bar, of rigid rotors with PBE0-D3(BJ)'s unscaled harmonic vibrations. The entropy of modes under about 100 cm⁻¹ is damped by Grimme's formula. Only one conformer counts, so entropies and free energies of floppy molecules are rough. All the methods share these terms, and the spin–orbit shift.", "charges_and_bond_orders": "Intrinsic charges and spin populations come from the DFT code's own form of intrinsic atomic orbitals, and bond orders are Wiberg–Mayer indices in similar orbitals.", "spin_orbit_coupling": "Only degenerate radicals' first-order lowering is counted, from their PBE0 orbitals, or for a free atom from the DFT code's built-in PBE atom."}, "check_against_measurements": "On 25 measured binding enthalpies of neutral ligands (mostly CO on transition metals, and amines and ethers on group 13), ωB97M-V is off by a mean of 13 kJ/mol (12%), and misses the marks that were set beforehand. Its changes between like molecules are 52% off, and 23 of the 27 clear ones have the right sign. The other methods' mean errors are PBE0-D3(BJ) 14% (a miss), r²SCAN-D4 17% (a miss), ωB97M(2) 27% (a miss), CCSD(T) 9.9% on 18. CCSD(T)'s leaves out 2 cases with a free Cu atom or opposed spins, withheld by a rule made after this check showed that such values can be far off.", "check_of_the_search": "Of 139 random reactions that were searched again, with 2.5 times the effort and other random starts, 0 of 263 species and 2 of 32 saddles came out over 4 kJ/mol lower. The largest fall in a barrier was 41 kJ/mol (13%). The reaction enthalpies moved by a mean of 0.1 kJ/mol (0.04%). That leaves out 1 whose repeat hadn't ended.", "doubts": ["Some of these results are doubtful; see the notes after them."], "products_less_reactants": {"enthalpy_at_298_K_kJ_per_mol": {"ωB97M-V": 115.2, "PBE0-D3(BJ)": 149.1, "r²SCAN-D4": 203.2, "ωB97M(2)": 306.4, "CCSD(T)": 171.7}, "agreement": "The 5 values agree on its sign. They span 191 kJ/mol, or 166% of ωB97M-V's.", "its_parts_kJ_per_mol": {"ωB97M-V electronic energy": 125.4, "spin–orbit shift": 0.0, "PBE0-D3(BJ) zero-point energy": -15.0, "heating to 298 K": 4.8}, "PBE0-D3(BJ)_entropy_at_298_K_J_per_mol_K": 176, "ωB97M-V_Gibbs_energy_at_1_bar_kJ_per_mol": {"298 K": 63, "500 K": 27, "700 K": -9}, "D3(BJ)_dispersion's_part_of_PBE0's_value_kJ_per_mol": 8.7}, "the_broken_bond_in_PBE0-D3(BJ)": {"ligand": "CO", "distances_Å": {"Cr–C": 1.843}, "bond_order": 0.94, "relaxed_force_constant_N_per_m": 283, "ligand's_intrinsic_charge_e": -0.09, "ligand's_Bader_charge_e": -0.25, "electronic_energy_to_part_the_unrelaxed_fragments_kJ_per_mol": 211, "their_relaxation_afterwards_kJ_per_mol": {"the rest": -50, "the ligand": -2}}, "repeat_with_ωB97M-V's_structures": {"reaction": {"enthalpy_at_298_K_kJ_per_mol": {"ωB97M-V": 113.7, "PBE0-D3(BJ)": 147.6, "r²SCAN-D4": 204.4, "ωB97M(2)": 314.3}, "change_from_the_first_kJ_per_mol": {"ωB97M-V electronic energy": 0.2, "zero-point energy": -2.3}}}, "ceilings_on_the_rate": {"method": "A rough ceiling, as no path was searched: the equilibrium constant, times the rate at which the two products would rejoin if every collision of hard spheres 5 Å across did so, and at most kT/h. A barrier to rejoining, a change of spin or the need to line up makes the real rate lower, perhaps by powers of ten. It's the forward rate alone, in the high-pressure limit, so a small molecule at a reactor's pressure can be far slower, and a surface far faster. The rates aren't checked against measurements, and an error of 10 kJ/mol changes one 8-fold at 300 °C. The methods share their entropies, whose error can be tenfold too, and isn't in the spread.", "200 °C": {"log10_of_the_rate_per_s": {"ωB97M-V": 6.4, "PBE0-D3(BJ)": 2.7, "r²SCAN-D4": -3.3, "ωB97M(2)": -14.7, "CCSD(T)": 0.2}, "spread_across_methods_in_powers_of_ten": 21.1, "in_ωB97M-V": {"set_by": "the products' parting", "ΔH_kJ_per_mol": 115, "log10_of_the_prefactor_of_exp(−ΔH/RT)_per_s": 19.1}}, "300 °C": {"log10_of_the_rate_per_s": {"ωB97M-V": 8.6, "PBE0-D3(BJ)": 5.5, "r²SCAN-D4": 0.6, "ωB97M(2)": -8.8, "CCSD(T)": 3.5}, "spread_across_methods_in_powers_of_ten": 17.4, "in_ωB97M-V": {"set_by": "the products' parting", "ΔH_kJ_per_mol": 115, "log10_of_the_prefactor_of_exp(−ΔH/RT)_per_s": 19.1}}, "400 °C": {"log10_of_the_rate_per_s": {"ωB97M-V": 10.1, "PBE0-D3(BJ)": 7.5, "r²SCAN-D4": 3.3, "ωB97M(2)": -4.7, "CCSD(T)": 5.8}, "spread_across_methods_in_powers_of_ten": 14.8, "in_ωB97M-V": {"set_by": "the products' parting", "ΔH_kJ_per_mol": 114, "log10_of_the_prefactor_of_exp(−ΔH/RT)_per_s": 19.0}}}, "species": [{"species": "CrCp(CO)2(NO)", "name": "dicarbonyl(cyclopentadienyl)(nitrosyl)chromium", "formula": "C7H5CrNO3", "spin": "singlet", "spins_tried": ["singlet", "triplet", "quintet"], "starts_relaxed": {"by the learned potential": 38, "by DFT, until clearly higher": 5}, "in_PBE0-D3(BJ)": {"bonds_to_the_centre": [{"ligand": "Cp", "count": 1, "binds": "by 5 of its 5 possible donor atoms", "distances_Å": {"Cr–C": [2.174, 2.179, 2.199, 2.205, 2.214]}, "sum_of_those_bonds'_orders": 1.16, "ligand's_intrinsic_charge_e": -0.29}, {"ligand": "CO", "count": 2, "distances_Å": {"Cr–C": 1.84}, "bond_order": 0.95, "relaxed_force_constant_N_per_m": 287, "ligand's_intrinsic_charge_e": -0.09}, {"ligand": "NO", "count": 1, "distances_Å": {"Cr–N": 1.661}, "bond_order": 1.45, "relaxed_force_constant_N_per_m": 576, "ligand's_intrinsic_charge_e": -0.14}], "angles_degrees": {"C–Cr–C": [91], "C–Cr–Cp": [120, 121], "C–Cr–N": [94], "Cp–Cr–N": [128]}, "centre's_charge_e": {"intrinsic": 0.61, "Bader": 1.24}, "dipole_moment_D": 3.3, "highest_filled_level_eV": -6.48, "orbital_gap_eV": 4.97, "zero_point_energy_kJ_per_mol": 293.4, "entropy_at_298_K_J_per_mol_K": 439, "strongest_harmonic_infrared_bands_[cm⁻¹,km/mol]": [[698, 51], [707, 69], [1863, 1314], [2064, 1038], [2119, 787]], "atoms_Å": "Cr 0.000 0.000 0.000; C 1.340 1.209 1.213; C 0.559 0.399 2.068; C -0.801 0.781 1.900; C -0.846 1.816 0.943; C 0.473 2.086 0.512; H 2.412 1.156 1.098; H 0.928 -0.360 2.738; H -1.649 0.352 2.411; H -1.739 2.308 0.587; H 0.764 2.821 -0.220; C -0.529 -1.715 0.406; O -0.834 -2.782 0.679; C -1.309 0.143 -1.290; O -2.105 0.257 -2.102; N 1.160 -0.489 -1.085; O 2.001 -0.799 -1.818"}}, {"species": "CrCp(CO)(NO)", "name": "carbonyl(cyclopentadienyl)(nitrosyl)chromium", "formula": "C6H5CrNO2", "spin": "triplet", "⟨S²⟩_in_ωB97M-V": 2.716, "spins_tried": ["singlet", "triplet", "quintet"], "electronic_energies_of_other_low_spins_over_this_one_kJ_per_mol": {"broken-symmetry singlet (a mixture of spins, with ⟨S²⟩ = 0.80 in ωB97M-V)": {"ωB97M-V": 54.6, "PBE0-D3(BJ)": 51.1, "r²SCAN-D4": 17.7, "ωB97M(2)": -22.8}}, "starts_relaxed": {"by the learned potential": 126, "by DFT, until clearly higher": 5}, "in_PBE0-D3(BJ)": {"bonds_to_the_centre": [{"ligand": "Cp", "count": 1, "binds": "by 5 of its 5 possible donor atoms", "distances_Å": {"Cr–C": [2.234, 2.257, 2.257, 2.257, 2.259]}, "sum_of_those_bonds'_orders": 0.94, "ligand's_intrinsic_charge_e": -0.47}, {"ligand": "CO", "count": 1, "distances_Å": {"Cr–C": 1.938}, "bond_order": 0.76, "relaxed_force_constant_N_per_m": 200, "ligand's_intrinsic_charge_e": -0.08}, {"ligand": "NO", "count": 1, "distances_Å": {"Cr–N": 1.717}, "bond_order": 1.22, "relaxed_force_constant_N_per_m": 340, "ligand's_intrinsic_charge_e": -0.34}], "angles_degrees": {"C–Cr–Cp": [136], "C–Cr–N": [88], "Cp–Cr–N": [135]}, "centre's_charge_e": {"intrinsic": 0.89, "Bader": 1.25}, "centre's_intrinsic_spin_population": 2.9, "dipole_moment_D": 3.12, "highest_filled_level_eV": -5.92, "orbital_gap_eV": 3.57, "zero_point_energy_kJ_per_mol": 265.1, "entropy_at_298_K_J_per_mol_K": 418, "strongest_harmonic_infrared_bands_[cm⁻¹,km/mol]": [[451, 14], [871, 93], [1037, 26], [1798, 951], [2126, 933]], "atoms_Å": "Cr 0.000 0.000 0.000; C 0.988 0.431 -1.956; C 2.011 0.192 -1.007; C 1.873 -1.135 -0.547; C 0.778 -1.726 -1.232; C 0.240 -0.764 -2.111; H 0.815 1.358 -2.481; H 2.746 0.909 -0.674; H 2.492 -1.621 0.192; H 0.423 -2.737 -1.099; H -0.607 -0.899 -2.764; C -0.617 -0.671 1.711; O -1.026 -0.993 2.720; N -0.983 1.387 0.245; O -1.650 2.341 0.402"}}, {"species": "CO", "name": "carbon monoxide", "formula": "CO", "smiles": "[C-]#[O+]", "spin": "singlet"}], "notes_on_the_results": {"doubts": ["ωB97M-V's reaction energy is 56 kJ/mol below CCSD(T)'s 182 (both electronic), so the main value is unsure.", "The reaction energy by ωB97M(2) lies 103 kJ/mol outside the range of ωB97M-V, PBE0-D3(BJ) and r²SCAN-D4. Either side may be wrong, as where one determinant describes a species badly.", "In ωB97M-V, CrCp(CO)(NO) is a mixture of spins (⟨S²⟩ is 2.72, against 2.00 for a pure triplet), and its energy isn't corrected for that.", "The methods disagree on the spin of CrCp(CO)(NO): the broken-symmetry singlet (a mixture of spins, with ⟨S²⟩ = 0.80 in ωB97M-V) is lower in ωB97M(2). Every value is for the triplet.", "CCSD(T) is unsure for CrCp(CO)2(NO), whose T1 diagnostic is 0.055.", "CCSD(T) is unsure for CrCp(CO)(NO), whose T1 diagnostic is 0.067."]}, "run_times": ["search over shapes, conformers and spins, with the learned potential OrbMol-v2, 3 runs (2 to 17 atoms): 11 to 295 s each on 4 vCPUs (AMD EPYC, Intel Xeon).", "PBE0-D3(BJ) relaxations and vibrations, in the DFT code, 2 runs (15 to 17 atoms): 1,397 to 1,909 s each on 8 vCPUs (AMD EPYC).", "single points in four functionals, with PBE0's charges and bond orders, in the DFT code, 5 runs (15 to 17 atoms): 292 to 557 s each on 8 vCPUs (AMD EPYC, Intel Xeon).", "PBE0-D3(BJ) relaxations and vibrations, in the DFT code (2 atoms): 6 s on 4 vCPUs (AMD EPYC).", "single points in four functionals, with PBE0's charges and bond orders, in the DFT code, 2 runs (2 atoms): 9 to 10 s each on 4 vCPUs (AMD EPYC).", "CCSD(T) in a triple-zeta basis, and MP2 in a quadruple-zeta one, in the DFT code (17 atoms): 934 s on 32 vCPUs (AMD EPYC).", "CCSD(T) in a triple-zeta basis, and MP2 in a quadruple-zeta one, in the DFT code (15 atoms): 175 s on one H200.", "CCSD(T) in a triple-zeta basis, and MP2 in a quadruple-zeta one, in the DFT code (2 atoms): 3 s on 4 vCPUs (AMD EPYC).", "PBE0-D3(BJ) single points of the two unrelaxed fragments, in the DFT code (15 atoms): 44 s on 8 vCPUs (Intel Xeon).", "ωB97M-V relaxation and vibrations, in the DFT code, 2 runs (15 to 17 atoms): 474 to 1,019 s each on 16 vCPUs (Intel Xeon).", "ωB97M-V relaxation and vibrations, in the DFT code (2 atoms): 14 s on 4 vCPUs (AMD EPYC)."]}